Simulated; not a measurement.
{"formula": "SnO2", "space_group": "P4_2/mnm", "property": "point defect", "of": {"defect": "Hf on Sn's site"}, "method": {"name": "HSE06 supercell at one k-point, with the atoms held where r²SCAN left them after a search in PBEsol, and corrected for its size", "program": "VASP 6.6.1, with our DFT code for the band gap and the permittivities, and pydefect 0.10.1 for the correction", "known_error": "This sort of defect wasn't checked systematically, but donors' levels deeper than 0.1 eV were 0.3 eV from measured ones on average, and anion vacancies' 0.5 eV."}, "notes": ["Charges from +2 to −2 were calculated, in a supercell of 72 atoms whose images lie 9.5 Å apart. There, at one mean-value k-point, away from Γ, VASP relaxed 15 defect structures with PBEsol, and then, with r²SCAN, the best at each charge that the defect held. A relaxation stops, often at its first step in the second functional, once it is predicted to gain under 4 meV more in the first or 8 meV in the second, and that gain is counted. One that runs out of steps may have up to 50 meV left. The size correction (after Kumagai and Oba) uses a static permittivity of 9.6 to 11.9 by axis.", "Where Hf has a partly filled d or f shell, its levels are less sure, since its structures and spins are r²SCAN's, and a hybrid too can misplace such a shell.", "An electron that might trap itself beside it wasn't sought. Only the nearest neighbours are listed, so longer bonds may be left out.", "The remaining notes are on the crystal's structure and ground state.", "The gap of an oxide of Zn, Cd, In or tetravalent Sn in r²SCAN is often half the real one."], "caution": "Some of these results are doubtful; see the notes after them.", "values": {"host_band_gap_eV": 2.84, "stable_charges": [0], "further_charges_may_be_stable": true, "transition_levels": []}, "structure": {"cell": {"a": 4.76, "c": 3.201}, "sites": [["Sn", "2a", 0, 0, 0], ["O", "4f", 0.3059, 0.3059, 0]], "relaxed_in": "r²SCAN", "starting_structure": "a calculated one from the Materials Project"}, "ground_state": {"method": "r²SCAN", "program": "our DFT code", "energy_above_hull_meV_per_atom": 0, "magnetic_order": "none"}, "notes_on_the_results": {"notes": ["VASP then ran HSE06 on two of the defect's structures and on the perfect cell, with the atoms held. Those are the states that were stable in r²SCAN or might become so, and the hybrid hasn't tested any other charge. The valence-band top is the perfect cell's highest level, moved by r²SCAN's step from its k-point to the true top, and the gap of 2.8 eV is HSE06's by our DFT code. These values leave out spin–orbit coupling, which hardly changes the ground state's gap.", "The study in r²SCAN has these doubts. A hole traps itself beside it by 0.25 eV, and in the perfect crystal by 0.19 eV, so the defect hardly binds it, and the energy and levels at a charge of +1 aren't counted. The hybrid ran only on its structures, so a level beside a charge of +1 isn't settled here either.", "The defect is neutral at every Fermi level, with no level found in the gap. No positive state was found to be stable in the gap (though the crossing (+1/0) lies only 0.06 eV inside the valence band). No negative state was found to be stable in the gap.", "Counting from the valence-band top, the study from r²SCAN's energies, in the same gap, has (+1/0) at 0.25 eV. That study's energy at a charge of +1 isn't plain r²SCAN's, whose self-interaction tends to spread a carrier. The trapped hole's energy is taken from its orbital, as calculated in the same structure without that carrier. Not all of that study's levels are settled.", "At a charge of 0, it has 6 O at 2.07 Å, where Sn had 6 O at 2.06 Å.", "HSE06 often makes so wide a gap too narrow, by a few tenths of an eV or, in the widest, by over 2 eV, so levels may lie further from one edge or both than is given, and one just inside the true gap may be missed.", "The remaining notes are on the crystal's structure and ground state.", "The crystal's relaxation began in space group Pnnm with 6 atoms in the primitive cell, and ended within 0.03 Å of the higher symmetry of space group P4_2/mnm."]}, "run_times": {"this_property": ["Our DFT code, r²SCAN single point (6 atoms, 175 k-points): 5 s on 4 vCPUs (AMD EPYC).", "Our DFT code, HSE06 single point (6 atoms, 175 k-points): 10 s on 16 vCPUs (AMD EPYC).", "Our DFT code, r²SCAN single point with band energies (6 atoms, 250 k-points, bands at 4 k-points): 5 s on 4 vCPUs (AMD EPYC).", "Our DFT code, r²SCAN DFPT Γ-point phonons, permittivity and Born charges with their ground state (6 atoms, 192 k-points, further k-points of its own for the field's response): 42 s on 4 vCPUs (AMD EPYC).", "pydefect, finite-size charge corrections, 19 runs: 2 to 4 s each on 4 vCPUs, summing to 44 s.", "Its runs, timed or not, include those on the perfect crystal, and the semilocal search for the defect's structures."]}}